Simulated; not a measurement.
{"formula": "VSeS", "space_group": "P3m1", "property": "relaxed structure and formation energy", "method": {"name": "r²SCAN+rVV10", "program": "dft", "known_error": "On layered crystals in our tests, it missed measured formation enthalpies by 0.08 eV per atom and volumes by 1.9% on average. Its competing phases and elements may have used any of our builds. Put on one zero, their energies agreed within 0.13 meV per atom in nine of ten, but about one magnetic run in fifty ended in another state."}, "notes": ["A learned potential took the relaxation's first steps, and DFT finished it. No distortion of lower symmetry was looked for, except any that an order of spins or orbitals brings, so the crystal may be unstable against one.", "The hull is built from a list of measured and predicted phases of these elements, in the same method. Most of those were relaxed by a learned potential and then loosely by DFT, which in a few left the potential's cell as it was.", "In our tests the cohesive energies of 22 transition metals missed by 0.4 eV per atom on average, and a compound carries its elements' errors in proportion.", "The states at the Fermi level are averaged over about 0.1 eV.", "The formation energy is relative to bcc V, trigonal Se and orthorhombic S₈.", "Our list of phases has no other structure of this formula, so none was compared.", "Without a U, r²SCAN+rVV10 can turn an insulating sulfide or selenide with moments into a metal, as r²SCAN did GaV₄S₈ in our tests, though most such metals had no gap in HSE06 either.", "r²SCAN+rVV10 can give a metal moments that are too large, or that the real one lacks, and can choose the wrong order."], "caution": "Some of these results are doubtful; see the notes after them.", "structure": {"cell": {"a": 3.333, "c": 5.948}, "sites": [["V", "1a", 0, 0, 0], ["Se", "1b", "1/3", "2/3", 0.2694], ["S", "1c", "2/3", "1/3", 0.774]], "relaxed_in": "r²SCAN+rVV10", "before_relaxation": {"source": "a calculated one from the Alexandria database", "space_group": "P3m1", "cell": {"a": 3.277, "c": 6.541}, "sites": [["V", "1a", 0, 0, 0], ["Se", "1b", "1/3", "2/3", 0.2511], ["S", "1c", "2/3", "1/3", 0.7868]]}}, "values": {"formation_energy_eV_per_atom": -0.947, "energy_above_hull_meV_per_atom": 40, "cohesive_energy_eV_per_atom": 4.52, "band_gap_eV": 0.0, "states_at_fermi_level_per_eV_per_atom": 0.31, "unenhanced_sommerfeld_coefficient_mJ_per_K2_per_mol_of_atoms": 0.74, "density_g_per_cm3": 4.7, "volume_Å3_per_atom": 19.07, "magnetic_order": "ferromagnetic", "kind_of_order_is_decided_in_this_method": false, "net_moment_μB_per_formula_unit": 1.04, "dimensions_of_bonding": 2, "is_polar": true, "nearest_neighbours_Å": {"V–S": 2.35, "V–Se": 2.5}, "neighbours": {"V": "3 S at 2.35 Å and 3 Se at 2.50 Å [VS₃Se₃ octahedron, angles 83 to 93°]", "Se": "3 V at 2.50 Å", "S": "3 V at 2.35 Å"}, "shortest_distances_of_other_pairs_Å": {"V–V": 3.33}, "lowest_mixture_of_other_formulas": [{"formula": "V3S4", "space_group": "C2/m", "share_of_atoms": 0.583, "formation_energy_eV_per_atom": -1.323, "structure_is_from": "the Materials Project"}, {"formula": "V2Se9", "space_group": "C2/c", "share_of_atoms": 0.379, "formation_energy_eV_per_atom": -0.471, "structure_is_from": "the Materials Project"}, {"formula": "V5Se8", "space_group": "C2/m", "share_of_atoms": 0.037, "formation_energy_eV_per_atom": -0.987, "structure_is_from": "the Materials Project"}], "energy_above_that_mixture_meV_per_atom": 40}, "notes_on_the_results": {"notes": ["Through its 3 Se and 3 S, V shares edges with 6 V.", "The strongest bonds, judged by their lengths, form layers, and the shortest contact between those is Se–S at 3.57 Å.", "The magnetic order is undecided, since the lowest states are too close to rank with confidence."]}, "run_times": {"relaxation_and_ground_state": ["The learned potential PET-OMat, first guess at the structure, which DFT may not use (3 atoms): 10 s on 4 vCPUs (AMD EPYC).", "r²SCAN+rVV10 single point, 7 runs: from 8 s (3 atoms, 648 k-points, light settings) to 17 s (6 atoms, 288 k-points, spin-polarised, light settings) on 4 vCPUs (Intel Xeon), summing to 82 s.", "r²SCAN+rVV10 single point, 8 runs (spin-polarised, light settings): from 6 s (6 atoms, 288 k-points) to 50 s (12 atoms, 216 k-points) on 16 vCPUs, summing to 2.2 min.", "r²SCAN+rVV10 relaxation, 9 runs (spin-polarised): from 5 s (3 atoms, 847 k-points, 4 steps) to 86 s (12 atoms, 1,152 k-points, 5 steps) on 16 vCPUs, summing to 4.5 min.", "r²SCAN+rVV10 single point with band energies (3 atoms, 4,608 k-points, bands at 452 k-points, spin-polarised): 17 s on 16 vCPUs (AMD EPYC).", "Together these used 2.0 vCPU-hours."]}}